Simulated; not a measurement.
{"formula": "C4HCl2NO2", "space_group": "P2_1/c", "property": "Bader charges", "method": {"name": "r²SCAN+rVV10, with Bader's analysis of the density", "program": "our DFT code", "known_error": "In our tests on over 100 crystals, our DFT code's and VASP's mean charges of an element differed by 0.01 e in the median, and by about 0.3 e at most, in perchlorates, where our DFT code's match a calculation with all the electrons."}, "notes": ["Sites are numbered by element in the order of the structure's list, and are given only where an element's atoms differ by 0.05 e or more.", "A Bader charge is not an oxidation state: in a salt it's usually smaller, and in an alloy it also counts how the atoms share the space.", "Our own script averages the atoms' charges, and gives any maximum of the density on a bond between two like atoms of a non-metal or metalloid to those atoms.", "The remaining notes are on the crystal's structure and ground state.", "In a crystal of molecules, the gap in r²SCAN+rVV10 was typically 35 to 45% narrower than by G₀W₀ in our tests."], "values": {"mean_charges_e": {"C": 0.85, "H": 0.55, "O": -1.2, "N": -1.34, "Cl": -0.12}, "charges_of_unlike_sites_e": {"C1": 1.57, "C2": 0.14, "C3": 1.57, "C4": 0.14}, "mean_basin_volumes_Å3": {"C": 7.1, "H": 2.3, "O": 18.3, "N": 14.5, "Cl": 28.5}}, "structure": {"cell": {"a": 6.992, "b": 8.007, "c": 10.065, "beta": 98.92}, "sites": [["C", "4e", 0.1114, 0.2317, 0.3625], ["C", "4e", 0.2309, 0.1799, 0.978], ["C", "4e", 0.2629, 0.0347, 0.5041], ["C", "4e", 0.3208, 0.2036, 0.5613], ["H", "4e", 0.0784, 0.5276, 0.8209], ["O", "4e", 0.011, 0.2076, 0.7656], ["O", "4e", 0.3131, 0.6001, 0.0509], ["N", "4e", 0.1379, 0.0637, 0.3859], ["Cl", "4e", 0.243, 0.5294, 0.4881], ["Cl", "4e", 0.4746, 0.228, 0.7056]], "relaxed_in": "r²SCAN+rVV10", "starting_structure": "a measured one from the Crystallography Open Database"}, "ground_state": {"method": "r²SCAN+rVV10", "program": "our DFT code", "energy_above_hull_meV_per_atom": 174, "magnetic_order": "none"}, "notes_on_the_results": {"notes": ["The remaining notes are on the crystal's structure and ground state.", "Its volume ends 7% smaller than in the measured structure from which it began. The calculation leaves out thermal and zero-point expansion."]}, "run_times": {"this_property": ["Our DFT code, r²SCAN+rVV10 single point with Bader charges (40 atoms, 72 k-points): 24 s on 16 vCPUs (AMD EPYC)."]}}